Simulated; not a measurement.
{"formula": "Ba2FeNbO6", "space_group": "P6_3/mmc", "property": "lattice thermal conductivity", "of": {"temperature_K": 300}, "method": {"name": "the phonons' Boltzmann equation with three-phonon, four-phonon and isotope scattering but none by spins, and wave-like tunnelling between branches, on forces from r²SCAN+U", "program": "The DFT code, phono3py 4.13 and FourPhonon 1.3, with our own scripts for the force constants", "known_error": "In our test of r²SCAN near 300 K on 44 crystals that are bonded in three dimensions, it lay typically 13% above single crystals' measured values and 50% above polycrystals', and one in ten was off by a factor of 2. None of those was a metal or a magnet, or held hydrogen."}, "notes": ["The crystal is taken as perfectly ordered, and any mixing of its elements on one kind of site, as in a solid solution, would usually lower the conductivity, and greatly if their masses differ widely.", "The conductivity is a mean over directions, for the perfect lattice as it is at 0 K, whether or not that survives to this temperature.", "The force constants were fitted to the forces in 18 randomly displaced supercells, with Born charges found by perturbation theory with PBEsol+U, on the crystal as relaxed in that, with a U of 3.5 eV on Fe.", "The strongest bonds set the cubic forces' share, which says little of a loosely held atom.", "The carriers' medians are weighted by the heat that each mode carries, and that of the free path needn't be the product of the other two. These medians follow whichever modes still carry the heat, so more scattering can raise them.", "Branches are counted from the lowest at each wavevector.", "The phonons' mesh has 147 wavevectors, and a listed mode's share of the heat is that of all its equivalent wavevectors together. The modes nearest Γ also stand for the longer waves that the mesh misses, so their shares, and those of the lowest frequencies, depend on the mesh.", "Tunnelling between branches is in the conductivity, and is left out of the shares of the heat and of the medians.", "An element's sites are numbered in the order in which the structure lists them.", "The heat capacity and the diffusivity too are the vibrations' alone.", "Wavevectors q are in the reciprocal axes of the conventional cell.", "The remaining notes are on the crystal's structure and ground state.", "In our tests on oxides, the gap in r²SCAN with a U missed measured ones by 0.5 eV on average, and was about as often too wide as too narrow.", "r²SCAN+U can choose the wrong magnetic order, or give one to a crystal that really has none."], "structure": {"cell": {"a": 5.782, "c": 19.003}, "sites": [["Ba", "2a", 0, 0, 0], ["Ba", "2c", "1/3", "2/3", 0.25], ["Ba", "4f", "1/3", "2/3", 0.6412], ["Fe", "4e", 0, 0, 0.1822], ["Nb", "4f", "1/3", "2/3", 0.0634], ["O", "6g", 0.5, 0, 0], ["O", "6h", 0.8461, 0.6922, 0.25], ["O", "12k", 0.1709, 0.3418, 0.1199]], "relaxed_in": "r²SCAN+U (U = 2.5 eV on Fe)", "starting_structure": "a calculated one from the Materials Project"}, "values": {"conductivity_W_per_m_K": 3.0, "conductivity_by_axis_W_per_m_K": {"a": 3.0, "b": 3.0, "c": 2.9}, "isotopically_pure_conductivity_W_per_m_K": 3.0, "conductivity_in_100_nm_grains_W_per_m_K": 2.4, "conductivity_by_axis_within_one_100_nm_grain_W_per_m_K": {"a": 2.5, "b": 2.5, "c": 2.1}, "frequency_below_which_heat_is_carried_in_100_nm_grains_cm-1": {"50%": 66, "90%": 238}, "percent_of_heat_by_the_lowest_three_branches_in_100_nm_grains": 41, "lattice_thermal_diffusivity_mm2_per_s": 1.2, "isochoric_heat_capacity_MJ_per_m3_K": 2.48, "heat_carriers": {"median_free_path_nm": 31, "median_speed_km_per_s": 3.0, "median_lifetime_ps": 8.0, "percent_of_heat_capacity_that_carries_half_the_heat": 0.45}, "frequency_below_which_heat_is_carried_cm-1": {"50%": 58, "90%": 202}, "percent_of_heat_by_frequency_cm-1": {"0 to 50": 37, "50 to 100": 39, "100 to 150": 6, "150 to 200": 8, "200 to 250": 3, "250 to 300": 2, "over 300": 5}, "percent_of_heat_by_branch": {"1": 17, "2": 18, "3": 13, "4": 5, "5": 14, "6": 1, "7 to 120": 31}, "modes_that_carry_the_most_heat": [{"branch": 3, "at": "q = (1/7, 0, 0)", "equivalent_wavevectors": 6, "frequency_cm-1": 58, "speed_km_per_s": 5.3, "lifetime_ps": 11, "percent_of_heat": 8.5}, {"branch": 2, "at": "q = (1/7, 0, 1/3)", "equivalent_wavevectors": 12, "frequency_cm-1": 39, "speed_km_per_s": 3.1, "lifetime_ps": 18, "percent_of_heat": 7.4}, {"branch": 5, "at": "q = (1/7, 0, 1/3)", "equivalent_wavevectors": 12, "frequency_cm-1": 66, "speed_km_per_s": 4.6, "lifetime_ps": 7.2, "percent_of_heat": 6.8}, {"branch": 5, "at": "q = (0, 0, 1/3)", "equivalent_wavevectors": 2, "frequency_cm-1": 38, "speed_km_per_s": 6.3, "lifetime_ps": 31, "percent_of_heat": 6.8}, {"branch": 1, "at": "q = (1/7, 0, 0)", "equivalent_wavevectors": 6, "frequency_cm-1": 32, "speed_km_per_s": 3.2, "lifetime_ps": 20, "percent_of_heat": 5.4}, {"branch": 1, "at": "q = (1/7, 0, 1/3)", "equivalent_wavevectors": 12, "frequency_cm-1": 38, "speed_km_per_s": 3.1, "lifetime_ps": 12, "percent_of_heat": 5.0}, {"branch": 2, "at": "q = (1/7, 0, 0)", "equivalent_wavevectors": 6, "frequency_cm-1": 34, "speed_km_per_s": 3.2, "lifetime_ps": 15, "percent_of_heat": 4.3}, {"branch": 2, "at": "q = (0, 0, 1/3)", "equivalent_wavevectors": 2, "frequency_cm-1": 20, "speed_km_per_s": 3.3, "lifetime_ps": 40, "percent_of_heat": 2.4}], "heat_capacity_weighted_anharmonic_linewidth_percent_of_frequency": 2.9, "cubic_forces_at_classical_thermal_displacements_percent_of_harmonic": 14, "four_phonon_percent_of_heat_carrying_phonons_scattering": 7, "tunnelling_percent_of_conductivity": 21}, "ground_state": {"method": "r²SCAN+U", "program": "dft", "energy_above_hull_meV_per_atom": 26, "magnetic_order": "antiferromagnetic"}, "notes_on_the_results": {"notes": ["The forces are those of the antiferromagnetic state that was calculated, at 0 K. Its spins then have less symmetry than the crystal, so the fit averages the force constants over their domains, and misses the harmonic forces by 0.5%. Heat that the spins carry is left out, and so is their scattering of phonons. That scattering would lower the lattice's part, above all where the spins are disordered. In our test at 300 K, MnF₂, MnO and MnTe, and NiO and Fe₂O₃ with a U, came out at 0.7 to 1.4 times their measured conductivities, but Cr₂O₃ at 3.4 times.", "The conductivity would be 6% higher without four-phonon scattering, and unchanged in the relaxation-time approximation.", "Our own correction for the longest sound waves, which phono3py's mesh samples poorly, gives 14% of the conductivity.", "The grains' walls are taken to scatter every phonon. The conductivity in grains includes 0.65 W/(m K) of tunnelling, which was calculated again with the walls' scattering added to the modes' widths. The values by axis within one grain include tunnelling.", "Tunnelling isn't calculated again for the mean values without four-phonon scattering and with one isotope of each element, but is held at 0.64 W/(m K).", "By the fitted force constants, the lowest optical mode at Γ is 51 cm⁻¹, moving the atoms mostly perpendicular to c, with 52% of its kinetic energy on Ba (28% on Ba1 and 24% on Ba3), 26% on Nb and 16% on O (12% on O3); and the lowest mode of the waves that double the cell, at A, is 29 cm⁻¹, moving the atoms mostly perpendicular to c, with 55% of its kinetic energy on Ba (28% on Ba3 and 15% on Ba1), 18% on Nb, 16% on O and 10% on Fe. Under 40 cm⁻¹ the fit can be off by tens of cm⁻¹, and can hide a weak instability. A mode can be low because its atoms are heavy, so these shares needn't show which atom is held most loosely.", "A separate calculation of its harmonic spectrum, by frozen waves, found no imaginary mode at its own wavevectors.", "The remaining notes are on the crystal's structure and ground state.", "The crystal lies 26 meV per atom above another structure of this formula, one from the Materials Project in space group Fm-3m."]}, "run_times": {"this_property": ["Drawing of randomly displaced supercells: 5 s on 4 vCPUs (AMD EPYC).", "r²SCAN+U single point, 20 runs (spin-polarised): from 2.2 min (320 atoms, 2 k-points) to 8.4 min (240 atoms, 2×2×2 k-mesh) on 16 vCPUs (Intel Xeon), summing to 97 min.", "r²SCAN+U single point, 2 runs (400 atoms, 2×2×2 k-mesh, spin-polarised): 7.0 to 9.8 min each on 32 vCPUs (Intel Xeon).", "PBEsol+U single point, 2 runs (80 atoms, spin-polarised): 16 s (8 k-points) and 54 s (48 k-points) on 16 vCPUs (Intel Xeon).", "PBEsol+U relaxation (80 atoms, 8 k-points, spin-polarised, 7 steps): 38 s on 16 vCPUs (Intel Xeon).", "PBEsol+U single point with band energies, 2 runs (80 atoms, 48 k-points, spin-polarised): 81 s (bands at 15 k-points) and 4.3 min (bands at 40 k-points) on 16 vCPUs (Intel Xeon).", "PBEsol+U DFPT permittivity and Born charges with their ground state (80 atoms, 24 k-points, further k-points of its own for the field's response, spin-polarised): 3.9 min on 16 vCPUs (Intel Xeon).", "phono3py and FourPhonon, phonon Boltzmann transport with three-phonon scattering and randomly sampled four-phonon processes, after a fit of force constants to given forces (40 atoms, 147 three-phonon q-points): 6.0 min on 16 vCPUs (AMD EPYC).", "Together these used 40 vCPU-hours."]}}